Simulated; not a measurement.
{"formula": "Hf3CoGa3Ge2", "space_group": "P-62m", "property": "relaxed structure and formation energy", "method": {"name": "r²SCAN", "program": "dft", "known_error": "On magnetic metals in our tests, it missed measured formation enthalpies by 0.08 eV per atom and volumes by 2% on average. Its competing phases and elements may have used any of our builds. Put on one zero, their energies agreed within 0.13 meV per atom in nine of ten, but about one magnetic run in fifty ended in another state."}, "notes": ["A learned potential took the relaxation's first steps, and DFT finished it. No distortion of lower symmetry was looked for, except any that an order of spins or orbitals brings, so the crystal may be unstable against one.", "The values with spin–orbit coupling rest on a further run, with no atom moved and the spins started along c. All the others leave it out.", "The hull is built from a list of measured and predicted phases of these elements, in the same method. Most of those were relaxed by a learned potential and then loosely by DFT, which in a few left the potential's cell as it was.", "In our tests the cohesive energies of 22 transition metals missed by 0.4 eV per atom on average, and a compound carries its elements' errors in proportion.", "The states at the Fermi level are averaged over about 0.1 eV.", "Our list of phases has no other structure of this formula, so none was compared.", "r²SCAN puts the magnetic metals Cr, Fe and Co too low in energy beside many of their compounds, so one that has been made can seem unstable, most of all where that element is among its competing phases. In our tests, the formation energies of CoSb, Co₂P, Zr₂Co, HfCo₂, FeGe, FeSi and Cr₃Si lay about 0.1 to 0.2 eV per atom above measured ones, but those of Pt's alloys with Cr or Fe (CrPt₃, FePt, FePt₃ and Fe₃Pt) lay about as far below.", "r²SCAN can give a metal moments that are too large, or that the real one lacks, and can choose the wrong order."], "values": {"formation_energy_eV_per_atom": -0.46, "energy_above_hull_meV_per_atom": 91, "cohesive_energy_eV_per_atom": 4.91, "band_gap_eV": 0.0, "states_at_fermi_level_per_eV_per_atom": 0.39, "unenhanced_sommerfeld_coefficient_mJ_per_K2_per_mol_of_atoms": 0.93, "density_g_per_cm3": 10.61, "volume_Å3_per_atom": 16.5, "magnetic_order": "ferromagnetic", "kind_of_order_is_decided_in_this_method": true, "net_moment_μB_per_formula_unit": 1.45, "formation_energy_with_spin_orbit_eV_per_atom": -0.462, "band_gap_with_spin_orbit_eV": 0.0, "states_at_fermi_level_with_spin_orbit_per_eV_per_atom": 0.38, "dimensions_of_bonding": 3, "is_polar": false, "nearest_neighbours_Å": {"Co–Ga": 2.48, "Hf–Co": 2.59, "Ga–Ge": 2.62}, "neighbours": {"Hf": "1 Co at 2.59 Å, 4 Ge at 2.82 Å, 6 Ga (4 at 2.96 and 2 at 3.17 Å) and 4 Hf at 3.59 Å", "Co": "6 Ga at 2.48 Å and 3 Hf at 2.59 Å", "Ga": "2 Co at 2.48 Å, 2 Ge at 2.62 Å, 2 Ga at 2.73 Å and 6 Hf (4 at 2.96 and 2 at 3.17 Å)", "Ge": "3 Ga at 2.62 Å and 6 Hf at 2.82 Å"}, "shortest_distances_of_other_pairs_Å": {"Co–Co": 3.84, "Ge–Ge": 3.84}, "lowest_mixture_of_other_formulas": [{"formula": "HfCoGa5", "space_group": "P4/mmm", "share_of_atoms": 0.467, "formation_energy_eV_per_atom": -0.345, "structure_is_from": "the Materials Project"}, {"formula": "Hf5Ge4", "space_group": "Pnma", "share_of_atoms": 0.4, "formation_energy_eV_per_atom": -0.763, "structure_is_from": "the Materials Project"}, {"formula": "HfCoGe", "space_group": "Pnma", "share_of_atoms": 0.133, "formation_energy_eV_per_atom": -0.63, "structure_is_from": "the Materials Project"}], "energy_above_that_mixture_meV_per_atom": 91}, "structure": {"cell": {"a": 6.685, "c": 3.836}, "sites": [["Hf", "3f", 0.3871, 0, 0], ["Co", "1a", 0, 0, 0], ["Ga", "3g", 0.764, 0, 0.5], ["Ge", "2d", "1/3", "2/3", 0.5]], "relaxed_in": "r²SCAN", "before_relaxation": {"source": "a calculated one from the Alexandria database", "space_group": "P-62m", "cell": {"a": 6.724, "c": 3.854}, "sites": [["Hf", "3f", 0.391, 0, 0], ["Co", "1a", 0, 0, 0], ["Ga", "3g", 0.7647, 0, 0.5], ["Ge", "2d", "1/3", "2/3", 0.5]]}}, "notes_on_the_results": {"notes": ["The formation energy is relative to hcp Hf, ferromagnetic fcc Co (lower in r²SCAN than its usual form), α-Ga and diamond Ge."]}, "run_times": {"relaxation_and_ground_state": ["The learned potential PET-OMat, first guess at the structure, which DFT may not use (9 atoms): 9 s on 4 vCPUs (Intel Xeon).", "r²SCAN single point, 8 runs (9 atoms): from 10 s (243 k-points, light settings) to 61 s (360 k-points, spin-polarised, light settings) on 4 vCPUs (Intel Xeon), summing to 4.1 min.", "r²SCAN single point, 4 runs (spin-polarised): from 46 s (18 atoms, 162 k-points, light settings) to 2.5 min (36 atoms, 208 k-points) on 16 vCPUs (Intel Xeon), summing to 6.6 min.", "r²SCAN relaxation, 2 runs (spin-polarised): 25 s (9 atoms, 360 k-points, 5 steps) and 2.2 min (18 atoms, 416 k-points, 4 steps) on 16 vCPUs (Intel Xeon).", "r²SCAN single point (18 atoms, 180 k-points, spin-polarised, light settings): 3.5 min on 16 vCPUs (Intel Xeon).", "r²SCAN single point (18 atoms, 135 k-points, spin-polarised, light settings): 3.5 min on 4 vCPUs (Intel Xeon).", "r²SCAN single point with band energies (9 atoms, 832 k-points, bands at 144 k-points, spin-polarised): 53 s on 16 vCPUs (Intel Xeon).", "r²SCAN single point with density of states (9 atoms, 200 k-points, 1,600-point k-mesh for the density of states, spin-polarised): 22 s on 16 vCPUs (Intel Xeon).", "r²SCAN+SOC single point with density of states (9 atoms, 200 k-points, 1,600-point k-mesh for the density of states): 2.7 min on 16 vCPUs (Intel Xeon).", "Together these used 5.0 vCPU-hours."]}}